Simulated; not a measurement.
{"formula": "LiNdBe2H8", "space_group": "P-3", "property": "effective masses", "method": {"name": "r²SCAN without spin–orbit coupling or phonons, as the bare bands' conductivity masses, averaged over each edge's carriers at 300 K", "program": "Our DFT code and BoltzTraP2 26.3.1", "known_error": "We have no test with 4f electrons in the core, and in our tests against HSE06 with spin–orbit coupling, r²SCAN's mean masses were 8% off for the electrons of 12 semiconductors and 13% off for the holes of nine, which were mostly too light."}, "notes": ["A carrier's mass is the harmonic mean over directions.", "The distance to the next band is the least at one k-point, among the states within 0.1 eV of the edge.", "Real 4f levels, which are left out, can lie within the gap, and then take the place of a band edge.", "Coordinates of k are in the reciprocal axes of the conventional cell.", "The remaining notes are on the crystal's structure and ground state.", "Nd is calculated as trivalent, with its 4f electrons held in the core, so their moment and levels are left out. Its PAW file is pslibrary's, regenerated with an added f projector that was set by agreement with VASP.", "The gap in r²SCAN is usually too narrow, but the 4f levels that are left out, above all Pr's and Tb's, can really lie inside a wide gap, and make the real one narrower still."], "structure": {"cell": {"a": 4.456, "c": 6.576}, "sites": [["Li", "1a", 0, 0, 0], ["Nd", "1b", 0, 0, 0.5], ["Be", "2d", "1/3", "2/3", 0.2546], ["H", "2d", "1/3", "2/3", 0.4815], ["H", "6g", 0.0692, 0.3293, 0.2077]], "relaxed_in": "r²SCAN", "starting_structure": "a calculated one from the Alexandria database"}, "values": {"electron_mass_mₑ": 0.76, "electron_masses_by_direction_mₑ": {"in the ab plane": 0.55, "along c": 3.4}, "electron_density_of_states_mass_mₑ": 1.6, "effective_density_of_conduction_states_at_300_K_per_cm3": 5e+19, "conduction_bottom_at": "A", "distance_to_the_next_conduction_band_eV": 0.0, "hole_mass_mₑ": 1.0, "hole_masses_by_direction_mₑ": {"in the ab plane": 1.0, "along c": 1.1}, "hole_density_of_states_mass_mₑ": 3.8, "effective_density_of_valence_states_at_300_K_per_cm3": 1.9e+20, "valence_top_at": "near k = (0.16, 0.11, 0.45)", "distance_to_the_next_valence_band_eV": 0.0}, "ground_state": {"method": "r²SCAN", "program": "our DFT code", "energy_above_hull_meV_per_atom": 10, "magnetic_order_without_4f_moments": "none"}, "notes_on_the_results": {"notes": ["Two bands meet at the conduction bottom, to within 5 meV."]}, "run_times": {"this_property": ["Our DFT code, r²SCAN single point with band energies, 2 runs (12 atoms, 81 k-points): 6 s (bands at 88 k-points) and 6 s (bands at 1 k-point) on 4 vCPUs (Intel Xeon).", "Our DFT code, r²SCAN single point with band energies, 4 runs (12 atoms, 81 k-points): from 5 s (bands at 279 k-points) to 15 s (bands at 320 k-points) on 16 vCPUs, summing to 32 s.", "BoltzTraP2, band interpolation and Boltzmann transport (12 atoms, 5 bands, 593 irreducible k-points): 13 s on 4 vCPUs (AMD EPYC).", "Together these used 10 vCPU-minutes."]}}